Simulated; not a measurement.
{"defect": "a vacancy of O", "place": "7.3 Å from the electrode's outer plane at interface 2, in the monoclinic HfO₂", "stack": "monoclinic HfO₂(001) between TiN(111) electrodes", "series": ["A vacancy of O (3-fold in the interior), in a stack of monoclinic HfO₂(001) between TiN(111) electrodes, by its depth"], "model": "The clean cell has 356 atoms and an area of 159 Å², with sides of 15.3 and 10.4 Å. It repeats the electrode and the oxide with no vacuum, so it's a shorted capacitor with two interfaces, whose outer planes of metal are 18.3 Å apart. The electrode is 7 atomic planes of rock-salt TiN(111), ending in Ti. It's strained by +2.5% and 0.0% in the plane, to fit the oxide, which has r²SCAN's lattice. The oxide has its exact formula, with no further oxygen for the electrode. From interface 1 to 2, its planes of 12 cations have 12, 24, 24, 24, 24, 24 and 12 O atoms before, between and after them. The learned potential PET-MAD annealed its faces from 2200 K, with springs that kept the electrode whole and the layers from mixing. r²SCAN took the lowest of 3 such stacks, tried 28 local disturbances on it (none of the last round lowered it by over 0.06 eV), and relaxed its atoms and period. It is one model, and a real interface has many structures.", "method": "Plane-wave PAW DFT, with waves that fade out about a cutoff of 510 eV and end at 561, a shifted 2×2×1 k-mesh and 0.2 eV of Gaussian smearing, extrapolated to none. The meta-GGA r²SCAN and the screened hybrid HSE06 each relaxed all the atoms, and the meta-GGA LAK is a single point on r²SCAN's structures. Each functional's last run had a search for lower electronic states, and a free spin unless a note says otherwise. A hybrid gives the oxide the widest gap of these, and is the least suited to the metal. The learned potential PET-MAD relaxed 9 starts at this site. r²SCAN relaxed 2 of the resulting forms and the unrelaxed site, and then the lowest with its ions moved as for a higher and a lower charge. HSE06 began from r²SCAN's lowest, from any near rival of another charge, from the unrelaxed site, and with those moves if a level lay near the Fermi level. Before r²SCAN's lowest form was chosen, another learned potential relaxed 64 distortions of the best so far, which gave no new form to try. The lattice is the clean stack's. Every formation energy includes r²SCAN's step to a 4×4×1 mesh, which is +0.00 eV. The oxide's band edges are its bulk's in the same functional, lined up by the potential at its inner atoms. The cell is neutral, so any charge on the defect comes from the electrodes, whose Fermi level sets it. Every value is for this cell's 6.3 × 10¹³ defects per cm², with no correction to a lone defect. Inside the oxide that density favours smaller charges, lowers a positive defect's levels and raises a negative one's. No value has vibrations or temperature.", "known_errors": "Against 10 measured barriers for electrons, in stacks with stoichiometric interfaces, HSE06 was 1.34 eV off on average (42% of their size), mostly too low. That failed our check, as it did no better between like cases than predicting no change. Against 8 measured barriers for electrons, in stacks with oxidised interfaces, HSE06 was 0.80 eV off on average (25% of their size), mostly too low. That failed our check, as it did no better between like cases than predicting no change. A defect's shift of the barrier had the measured sign in 9 of 9 cases in HSE06, as a median over sites, though 7 of those medians were under 0.1 eV. No formation energy or size of a shift was checked. Where this model's barriers differ from a real gate's, a defect inside the oxide can take another charge there, and its energy differs by about its charge times that. In r²SCAN, doubling the cell's area (at one k-point) lowered the formation energies of charged defects inside the oxide by 0.07 to 0.21 eV in HfO₂ (four cases, averaging 3.5% of their mean size) and by 0.4 to 0.5 eV in SiO₂ (three, 23%). It moved two in amorphous Al₂O₃ by −0.1 and +0.7 eV, the second of which had rebuilt the small cell's glass, and two at an interface by up to 0.06 eV. A harder search, from other random starts, agreed within 0.02 eV in 22 of 23 sampled cases, and lowered one O vacancy in a glass by 1.4 eV (23%). Both used only PET-MAD. Further starts from another learned potential lowered 5 of 50 cases by over 0.1 eV, by a median of 0.4 eV (19%) and up to 4.8, and the method says whether this case had those. No search annealed, so a lower form can still be missed, above all in a glass.", "notes": ["HSE06 gave no result. It ran out of memory or crashed, on the largest machine too."], "conventions": "A formation energy exchanges atoms with O₂ molecules. Edges and peaks count from the Fermi level, and the near atoms' places from the defect, with z rising through the oxide from interface 1 to 2. The barrier runs from the Fermi level to the oxide's conduction edge, and HSE06's is for its own relaxed stack. The bands' shift fades towards a far electrode because the two are shorted. A peak is one in the density of Kohn–Sham states on the oxide's atoms near the defect, between −5 and +2.8 eV, and isn't a charge transition level. An orbital of both spins that lay wholly on those atoms would count as two states. The defect's charge state counts from the clean site, and is inferred from the count of electrons, the spin and the electrode's gain of Bader electrons, where those agree. Other charge states are given if they were found within 0.7 eV in r²SCAN, or 0.35 in HSE06. The electrode's gain is a tenth to four fifths of the charge, since the oxide's polarisation offsets part of it, and its outer layer can take part. The energy of moving this site's O atom elsewhere is the vacancy's formation energy plus that of the O in its new place, in a separate cell with r²SCAN's structure, so the two don't interact. A negative scavenging energy means that the electrode's interior would take it. An O that is added at the interface often takes another's site and pushes that one along it or into the oxide, so its energy depends on this model's structure.", "the_site_in_the_clean_stack_in_r²SCAN": [{"atom": "O274", "bonds_angstrom": ["Hf 2.02", "Hf 2.05", "Hf 2.18"], "bader_charge": -1.34}], "formation_energy_eV": {"LAK": 6.68, "r²SCAN": 6.78}, "inferred_charge_state": {"LAK": "0", "r²SCAN": "0"}, "scavenging_energies_eV": {"on an inner site of the electrode's N, which is pushed towards the interface or into it": {"LAK": 6.8, "r²SCAN": 6.71}, "in a vacancy of N that the electrode already has": {"LAK": 1.98, "r²SCAN": 1.94}}, "moving_its_O_to_the_nearer_interface_eV": {"LAK": 1.12, "r²SCAN": 1.09}, "electron_barrier_of_the_clean_interface_eV": {"LAK": 1.05, "r²SCAN": 0.93}, "agreement_of_the_functionals": {"formation_energy": "the same sign in all, with a spread of 0.10 eV, or 1% of its mean size"}, "relaxed_structure": {"r²SCAN": {"bonds_angstrom": {"Hf262": {"O255": 2.06, "O238": 2.11, "O279": 2.14, "O250": 2.15, "O286": 2.18, "O243": 2.4}, "Hf272": {"O256": 2.03, "O296": 2.1, "O254": 2.14, "O284": 2.15, "O290": 2.26, "O248": 2.32}, "Hf298": {"O310": 2.0, "O296": 2.03, "O286": 2.12, "O316": 2.13, "O280": 2.28, "O322": 2.3}}, "distances_across_the_vacancy_angstrom": {"Hf272–Hf298": {"now": 3.33, "clean": 3.35}, "Hf262–Hf298": {"now": 3.38, "clean": 3.45}, "Hf262–Hf272": {"now": 3.74, "clean": 3.87}}, "largest_move_of_a_host_atom_angstrom": {"within 5 Å": 0.12, "beyond": 0.06}, "near_atoms_angstrom": {"Hf262": [-1.17, -1.34, -0.74], "Hf272": [1.61, 1.14, -0.38], "Hf298": [-0.8, 0.76, 1.89], "O286": [-2.28, -0.35, 0.86], "O296": [0.86, 1.85, 1.45], "O238": [-0.36, -0.57, -2.53], "O310": [0.4, -0.68, 2.58], "O255": [0.44, -2.55, -1.16], "O256": [0.41, 2.56, -1.19], "O290": [2.77, -0.36, 0.86], "O254": [2.33, -0.32, -1.76], "O280": [-1.88, 2.32, 0.62], "O250": [-2.76, -0.3, -1.74], "O279": [-1.86, -2.87, 0.58], "Hf307": [2.04, -1.84, 2.22], "Hf268": [-3.43, 1.19, -0.34], "O295": [0.88, -3.31, 1.46], "O284": [3.19, 2.27, 0.57], "O322": [-1.96, -0.36, 3.53], "O248": [2.77, 2.23, -2.07], "O316": [-1.5, 2.19, 3.3], "O243": [-2.33, -2.98, -2.05]}}}, "electrons": {"LAK": {"oxide_edges_nearest_the_defect_in_the_clean_stack_eV": {"valence": -3.93, "conduction": 0.88}, "those_edges_as_the_layer_of_defects_shifts_them_eV": {"valence": -3.92, "conduction": 0.89}, "peaks_that_it_adds_in_that_gap": [{"eV": -0.95, "state": "filled", "states_on_the_near_atoms": 1.8, "mostly_on": ["Hf262", "Hf272", "Hf298"]}], "bader_electrons_gained_by_the_electrode": 0.03, "bader_charges": {"Hf262": 2.14, "Hf272": 2.38, "Hf298": 2.53}, "their_changes_from_the_clean_stack": {"Hf262": -0.64, "Hf272": -0.4, "Hf298": -0.25}, "spin_on_the_near_atoms_muB": 0.0, "shift_of_the_oxide's_bands_eV_by_distance_from_that_interface": {"4 Å": 0.01, "7 Å": 0.01, "10 Å": 0.01, "12 Å": 0.01, "15 Å": 0.0}}, "r²SCAN": {"oxide_edges_nearest_the_defect_in_the_clean_stack_eV": {"valence": -3.81, "conduction": 0.77}, "those_edges_as_the_layer_of_defects_shifts_them_eV": {"valence": -3.8, "conduction": 0.78}, "peaks_that_it_adds_in_that_gap": [{"eV": -0.82, "state": "filled", "states_on_the_near_atoms": 1.8, "mostly_on": ["Hf262", "Hf272", "Hf298"]}], "bader_electrons_gained_by_the_electrode": 0.03, "bader_charges": {"Hf262": 2.15, "Hf272": 2.33, "Hf298": 2.46}, "their_changes_from_the_clean_stack": {"Hf262": -0.57, "Hf272": -0.39, "Hf298": -0.27}, "spin_on_the_near_atoms_muB": 0.0, "shift_of_the_oxide's_bands_eV_by_distance_from_that_interface": {"4 Å": 0.01, "7 Å": 0.01, "10 Å": 0.01, "12 Å": 0.01, "15 Å": 0.0}}}, "run_times": ["search of the defect's forms with the learned potential PET-MAD, 5 runs (355 to 357 atoms): 139 to 641 s each on 16 vCPUs (AMD EPYC, Intel Xeon).", "relaxation with r²SCAN, 23 runs (355 to 357 atoms): 173 to 5,485 s each on 32 vCPUs (AMD EPYC, AMD EPYC 9755, Intel Xeon).", "single point with r²SCAN, 5 runs (355 to 357 atoms): 1,857 to 3,503 s each on 32 vCPUs (AMD EPYC).", "relaxation with r²SCAN (355 atoms): 72 s on one H100.", "relaxations with a learned potential, and not DFT, 5 runs (355 to 357 atoms): 9 to 17 s each on one shared H100.", "single point with r²SCAN, 4 runs (355 to 357 atoms): 102 to 142 s each on one H100.", "single point with r²SCAN, 3 runs (356 to 357 atoms): 125 to 140 s each on one H200.", "single point with HSE06, 6 runs (355 to 357 atoms): 1,436 to 3,213 s each on one H200.", "relaxation with HSE06 (356 atoms): 470 s on one H200.", "relaxation with HSE06, 3 runs (355 atoms): 381 to 609 s each on one H100.", "single point with HSE06, with no result as it ran out of memory: 1,027 s on one H100.", "run in the DFT code that needed a larger machine, 2 runs (355 to 356 atoms): 721 to 7,469 s each on 60 vCPUs (AMD EPYC, Intel Xeon).", "single point with LAK, 5 runs (355 to 357 atoms): 3,056 to 7,056 s each on 32 vCPUs (AMD EPYC).", "single point with LAK (355 atoms): 149 s on one H100.", "survey of an interstitial's places with the learned potential PET-MAD, 2 runs (357 atoms): 273 to 488 s each on 16 vCPUs (AMD EPYC).", "single point with PBEsol, 5 runs (355 to 357 atoms): 675 to 1,166 s each on 32 vCPUs (AMD EPYC, Intel Xeon)."]}